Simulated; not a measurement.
{"formula": "Ba2Ac2S5", "space_group": "Cmce", "property": "electric field gradients and quadrupole couplings", "method": {"name": "r²SCAN+rVV10", "program": "dft", "known_error": "In our tests on 74 crystals, 83 quadrupole couplings of various elements lay typically 10% from the measured ones, and within 25% four times in five, though small ones can be far off."}, "notes": ["The gradients are for atoms at rest. Vzz is the tensor's principal value of largest size. A coupling is the size of eQVzz/h, for the isotope's tabulated quadrupole moment Q (Stone, IAEA, INDC(NDS)-0833, 2021). A site's number counts its element's sites in the structure's order.", "We haven't compared a gradient at Ac with measurement, so the known error doesn't cover it.", "The values leave out spin–orbit coupling.", "The remaining notes are on the crystal's structure and ground state.", "The gap in r²SCAN+rVV10 is typically 20 to 30% too narrow, by our tests."], "caution": "Some of these results are doubtful; see the notes after them.", "structure": {"cell": {"a": 15.29, "b": 8.193, "c": 8.217}, "sites": [["Ba", "8d", 0.2013, 0, 0], ["Ac", "8f", 0, 0.1595, 0.34], ["S", "4a", 0, 0, 0], ["S", "16g", 0.1287, 0.1534, 0.6509]], "relaxed_in": "r²SCAN+rVV10", "starting_structure": "a calculated one from the Alexandria database"}, "values": {"sites": {"Ba": {"Vzz_1e21_V_per_m2": -11.3, "asymmetry": 0.92, "isotope": "137Ba", "quadrupole_coupling_size_MHz": 64.5, "highest_NQR_line_MHz": 36.5}, "Ac": {"Vzz_1e21_V_per_m2": 8.27, "asymmetry": 0.66}, "S1": {"Vzz_1e21_V_per_m2": -2.43, "asymmetry": 0.11, "Vzz_axis": "along a (towards a neighbouring Ba)", "isotope": "33S", "quadrupole_coupling_size_MHz": 4.08, "highest_NQR_line_MHz": 2.05}, "S2": {"Vzz_1e21_V_per_m2": -2.59, "asymmetry": 0.64, "Vzz_axis": "towards a neighbouring Ac", "isotope": "33S", "quadrupole_coupling_size_MHz": 4.35, "highest_NQR_line_MHz": 2.32}}}, "ground_state": {"method": "r²SCAN+rVV10", "program": "dft", "energy_above_hull_meV_per_atom": 10, "magnetic_order": "none"}, "notes_on_the_results": {"notes": ["By Löwdin's projections, S1's p orbital along the axis of Vzz holds 1.59 electrons, and the two across it 1.54 each on average; S2's p orbital along the axis of Vzz holds 1.58 electrons, and the two across it 1.56 each on average. These counts move charge from anions to cations, so they compare only between sites with like neighbours, and to about 0.03 electron. In our tests an imbalance of under 0.2 electron followed the gradient poorly.", "Where the asymmetry is near 1, Vzz's sign and axis say little."]}, "run_times": {"this_property": ["r²SCAN+rVV10 single point with electric field gradients (18 atoms, 90 k-points): 15 s on 16 vCPUs (Intel Xeon).", "r²SCAN+rVV10 single point (18 atoms, 90 k-points): 29 s on 16 vCPUs (Intel Xeon).", "Together these used 12 vCPU-minutes."]}}